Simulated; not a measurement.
{"series": "Core levels after adsorption of the compounds MF6 on bare NiAl(110)", "what_changes": "the central atom M", "about": "These values are gathered from the members' own records, and the series may have further members that aren't given here. A pair of members is compared in the methods that have both. The methods disagree on it if two put it in opposite orders, each by more than any stated margin, and it's otherwise too close to tell if one is within that margin. Signs are counted likewise. A percentage is null where the mean size is within the margin. Agreement between methods doesn't show that they're right.", "quantities": [{"quantity": "shift of the named atom's line from the free molecule's, in eV", "methods_and_checks": ["Plane-wave PAW DFT in VASP 6.6.1, as the difference of total energies with and without a core hole, corrected on a surface for the hole's periodic images. Each functional takes the same structure, which r²SCAN+rVV10 in our DFT code relaxed, mostly from a learned potential's proposal. Each element's binding energies are tied to one measured line, so the functionals' agreement on their size shows little, and it's their changes between members that test them. The runs have a frozen core, and on our test molecules r²SCAN's 2p shifts of Al, Si, P and S were on average 6 to 7% larger than all-electron PySCF's, by up to 0.6 eV, and some metals' were off by as large a share or more. A small shift whose initial- and final-state parts nearly cancel can be off by a larger one. A member with unlike atoms of an element gives the sort that its note names. Unless the quantity names an element, that atom can be of another element from one member to the next, as the one that binds comes first. Outside metals each face has its own zero, its vacuum level, so a change of binding energy between faces includes that of their potentials, and spectra wouldn't show it as it stands. Members can differ in their site and coverage, and their own records have the known errors."], "members": [{"member": "MoF6", "note": "3d5/2 of Mo in MoF6, bonded to 6 F, and to Ni of the surface; counted from free MoF6's Mo bonded to 6 F; its own record has a doubt; its sort is unchecked against measurements", "r²SCAN": -9.08, "RPBE": -8.44, "PBEsol": -8.16}, {"member": "WF6", "note": "4f7/2 of W in WF6, bonded to 6 F, and to Ni of the surface; counted from free WF6's W bonded to 6 F; its own record has a doubt; its sort is unchecked against measurements", "r²SCAN": -7.18, "RPBE": -6.81, "PBEsol": -6.63}], "agreement": {"margin": 0.1, "all methods": {"on_each_member's_sign": {"agree": 2, "disagree": 0}, "on_each_pair's_order": {"agree": 1, "disagree": 0}}, "RPBE against r²SCAN": {"on_each_member's_sign": {"agree": 2, "disagree": 0}, "on_each_pair's_order": {"agree": 1, "disagree": 0}, "mean_difference": 0.505, "mean_absolute_difference_as_percent_of_the_mean_size": 6.2, "mean_absolute_difference_in_changes_between_members_as_percent_of_their_mean_size": 14.2}, "PBEsol against r²SCAN": {"on_each_member's_sign": {"agree": 2, "disagree": 0}, "on_each_pair's_order": {"agree": 1, "disagree": 0}, "mean_difference": 0.735, "mean_absolute_difference_as_percent_of_the_mean_size": 9.0, "mean_absolute_difference_in_changes_between_members_as_percent_of_their_mean_size": 19.5}}}, {"quantity": "F 1s binding energy from the Fermi level, in eV", "methods_and_checks": ["Plane-wave PAW DFT in VASP 6.6.1, as the difference of total energies with and without a core hole, corrected on a surface for the hole's periodic images. Each functional takes the same structure, which r²SCAN+rVV10 in our DFT code relaxed, mostly from a learned potential's proposal. Each element's binding energies are tied to one measured line, so the functionals' agreement on their size shows little, and it's their changes between members that test them. The runs have a frozen core, and on our test molecules r²SCAN's 2p shifts of Al, Si, P and S were on average 6 to 7% larger than all-electron PySCF's, by up to 0.6 eV, and some metals' were off by as large a share or more. A small shift whose initial- and final-state parts nearly cancel can be off by a larger one. A member with unlike atoms of an element gives the sort that its note names. Unless the quantity names an element, that atom can be of another element from one member to the next, as the one that binds comes first. Outside metals each face has its own zero, its vacuum level, so a change of binding energy between faces includes that of their potentials, and spectra wouldn't show it as it stands. Members can differ in their site and coverage, and their own records have the known errors."], "members": [{"member": "MoF6", "note": "1s of F in MoF6, bonded to Mo, and to Al of the surface; the mean of 2 at 684.58 and 2 at 684.90 in r²SCAN; its own record has a doubt; its sort is unchecked against measurements", "r²SCAN": 684.74, "RPBE": 684.68, "PBEsol": 684.83}, {"member": "WF6", "note": "1s of F in WF6, bonded to W, and to Al of the surface; the mean of 2 at 684.85 and 2 at 685.15 in r²SCAN; its own record has a doubt; its sort is unchecked against measurements", "r²SCAN": 685.0, "RPBE": 684.97, "PBEsol": 685.11}], "agreement": {"margin": 0.1, "all methods": {"on_each_member's_sign": {"agree": 2, "disagree": 0}, "on_each_pair's_order": {"agree": 1, "disagree": 0}}, "RPBE against r²SCAN": {"on_each_member's_sign": {"agree": 2, "disagree": 0}, "on_each_pair's_order": {"agree": 1, "disagree": 0}, "mean_difference": -0.045, "mean_absolute_difference_as_percent_of_the_mean_size": 0.0, "mean_absolute_difference_in_changes_between_members_as_percent_of_their_mean_size": 11.5}, "PBEsol against r²SCAN": {"on_each_member's_sign": {"agree": 2, "disagree": 0}, "on_each_pair's_order": {"agree": 1, "disagree": 0}, "mean_difference": 0.1, "mean_absolute_difference_as_percent_of_the_mean_size": 0.0, "mean_absolute_difference_in_changes_between_members_as_percent_of_their_mean_size": 7.7}}}, {"quantity": "shift from the substrate's own line, of a surface atom that the species has changed, in eV", "methods_and_checks": ["Plane-wave PAW DFT in VASP 6.6.1, as the difference of total energies with and without a core hole, corrected on a surface for the hole's periodic images. Each functional takes the same structure, which r²SCAN+rVV10 in our DFT code relaxed, mostly from a learned potential's proposal. Each element's binding energies are tied to one measured line, so the functionals' agreement on their size shows little, and it's their changes between members that test them. The runs have a frozen core, and on our test molecules r²SCAN's 2p shifts of Al, Si, P and S were on average 6 to 7% larger than all-electron PySCF's, by up to 0.6 eV, and some metals' were off by as large a share or more. A small shift whose initial- and final-state parts nearly cancel can be off by a larger one. A member with unlike atoms of an element gives the sort that its note names. Unless the quantity names an element, that atom can be of another element from one member to the next, as the one that binds comes first. Outside metals each face has its own zero, its vacuum level, so a change of binding energy between faces includes that of their potentials, and spectra wouldn't show it as it stands. Members can differ in their site and coverage, and their own records have the known errors."], "members": [{"member": "MoF6", "note": "2p3/2 of surface Ni bonded to 6 Al and 3 Ni, and to Mo of the species; its own record has a doubt; its sort is unchecked against measurements", "r²SCAN": 0.03, "RPBE": 0.04, "PBEsol": 0.04}, {"member": "WF6", "note": "2p3/2 of surface Ni bonded to 6 Al and 3 Ni, and to W of the species; its own record has a doubt; its sort is unchecked against measurements", "r²SCAN": 0.26, "RPBE": 0.27, "PBEsol": 0.27}], "agreement": {"margin": 0.1, "all methods": {"on_each_member's_sign": {"agree": 1, "disagree": 0, "too_close_to_tell": 1}, "on_each_pair's_order": {"agree": 1, "disagree": 0}}, "RPBE against r²SCAN": {"on_each_member's_sign": {"agree": 1, "disagree": 0, "too_close_to_tell": 1}, "on_each_pair's_order": {"agree": 1, "disagree": 0}, "mean_difference": 0.01, "mean_absolute_difference_as_percent_of_the_mean_size": 6.9, "mean_absolute_difference_in_changes_between_members_as_percent_of_their_mean_size": 0.0}, "PBEsol against r²SCAN": {"on_each_member's_sign": {"agree": 1, "disagree": 0, "too_close_to_tell": 1}, "on_each_pair's_order": {"agree": 1, "disagree": 0}, "mean_difference": 0.01, "mean_absolute_difference_as_percent_of_the_mean_size": 6.9, "mean_absolute_difference_in_changes_between_members_as_percent_of_their_mean_size": 0.0}}}]}